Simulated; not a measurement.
{"formula": "MgNi5Ga4", "space_group": "P4/mmm", "property": "Bader charges", "method": {"name": "r²SCAN, with Bader's analysis of the density", "program": "our DFT code", "known_error": "In our tests on over 100 crystals, our DFT code's and VASP's mean charges of an element differed by 0.01 e in the median, and by about 0.3 e at most, in perchlorates, where our DFT code's match a calculation with all the electrons."}, "notes": ["Sites are numbered by element in the order of the structure's list, and are given only where an element's atoms differ by 0.05 e or more.", "A Bader charge is not an oxidation state: in a salt it's usually smaller, and in an alloy it also counts how the atoms share the space.", "Our own script averages the atoms' charges, and gives any maximum of the density on a bond between two like atoms of a non-metal or metalloid to those atoms.", "Electrons between the atoms, as in an electride, count as an atom's unless the density has a maximum there."], "structure": {"cell": {"a": 2.905, "c": 14.598}, "sites": [["Mg", "1a", 0, 0, 0], ["Ni", "1d", 0.5, 0.5, 0.5], ["Ni", "2h", 0.5, 0.5, 0.1187], ["Ni", "2h", 0.5, 0.5, 0.3077], ["Ga", "2g", 0, 0, 0.2071], ["Ga", "2g", 0, 0, 0.403]], "relaxed_in": "r²SCAN", "starting_structure": "a calculated one from the Alexandria database"}, "values": {"mean_charges_e": {"Mg": 1.56, "Ni": -0.57, "Ga": 0.32}, "charges_of_unlike_sites_e": {"Ni1": -0.34, "Ni2": -0.92, "Ni3": -0.33}, "mean_basin_volumes_Å3": {"Mg": 5.5, "Ni": 14.0, "Ga": 11.9}}, "ground_state": {"method": "r²SCAN", "program": "our DFT code", "energy_above_hull_meV_per_atom": 47, "magnetic_order": "none"}, "run_times": {"this_property": ["Our DFT code, r²SCAN single point with Bader charges (10 atoms, 864 k-points): 43 s on 4 vCPUs (AMD EPYC)."]}}